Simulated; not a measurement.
{"formula": "MgTe", "space_group": "F-43m", "property": "vacancy", "of": {"defect": "Te vacancy", "charge": 0}, "method": {"name": "r²SCAN+rVV10 supercell, relaxed in a fixed cell", "program": "dft", "known_error": "In 25 pure metals the vacancy's energy was 0.3 eV from the measured one on average and up to 1.1 eV off, and five vacancies other than O's in compounds with a gap were 0.2 to 1.1 eV too low; no alloy or metallic compound was checked, and of magnetic compounds only two oxides, whose O vacancies were 0.3 and 0.9 eV too high."}, "notes": ["It is in a supercell of 64 atoms that repeats every 12.9 Å.", "In the compound the chemical potential of Te is at most its element's, and wherever it is lower, the vacancy costs less by as much.", "Only the neutral defect was calculated, though in a crystal with a gap a charged one may cost less.", "The values leave out spin–orbit coupling.", "The remaining notes are on the crystal's structure and ground state.", "The gap in r²SCAN+rVV10 is typically 20 to 30% too narrow, by our tests.", "With spin–orbit coupling a gap in r²SCAN+rVV10 is usually too narrow, so it needn't be nearer the real one than the gap without."], "structure": {"cell": {"a": 6.441}, "sites": [["Mg", "4a", 0, 0, 0], ["Te", "4c", 0.25, 0.25, 0.25]], "relaxed_in": "r²SCAN+rVV10", "starting_structure": "a calculated one from the Open Quantum Materials Database"}, "values": {"formation_energy_with_its_atom_put_in_its_element_eV": 4.0, "the_same_with_no_atom_moved_eV": 4.51, "element_as": "trigonal Te (space group P3_121)", "change_of_net_moment_muB": 0.0}, "ground_state": {"method": "r²SCAN+rVV10", "program": "dft", "energy_above_hull_meV_per_atom": 0, "magnetic_order": "none"}, "notes_on_the_results": {"notes": ["Relaxing moves the nearest atoms: 4 Mg by 0.40 Å inwards.", "The crystal's gap in r²SCAN+rVV10 is 3.10 eV, and the vacancy leaves 2.0 electrons in it, about 0.6 eV above the valence band. Its empty levels lie down to about 0.2 eV under the conduction band.", "A learned potential (PET-OMat) gave DFT its first guess, and found no other low minimum by pushing the atoms around this vacancy. From the undistorted crystal, DFT reached the same energy."]}, "run_times": {"this_property": ["The learned potential PET-OMat, relaxations of a supercell with a vacancy (63 atoms, 1 defect position): 36 s on 16 vCPUs (AMD EPYC).", "r²SCAN+rVV10 relaxation in a fixed cell (63 atoms, 4 k-points, 4 steps): 19 s on 16 vCPUs (AMD EPYC).", "r²SCAN+rVV10 single point, 5 runs (63 atoms): from 19 s (4 k-points, spin-polarised) to 35 s (3×3×3 k-mesh) on 16 vCPUs (AMD EPYC), summing to 2.2 min.", "r²SCAN+rVV10 single point, 3 runs: from 4 s (2 atoms, 128 k-points) to 31 s (63 atoms, 4 k-points) on 4 vCPUs (AMD EPYC), summing to 40 s.", "r²SCAN+rVV10 relaxation in a fixed cell, 2 runs (4 k-points): 19 s (64 atoms, 4 steps) and 23 s (63 atoms, 5 steps) on 16 vCPUs (AMD EPYC).", "Together these used 64 vCPU-minutes.", "Its runs, timed or not, include those on the perfect crystal, but not any shared ones behind its element's energy."]}}